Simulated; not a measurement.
{"formula": "C18H24CuN6O6", "space_group": "P-1", "property": "band gap", "method": {"name": "HSE06, without phonons or spin–orbit coupling", "program": "dft", "known_error": "In our tests on nine magnetic oxides of copper, HSE06's gap was always wider than the measured one, by 1.4 eV on average."}, "notes": ["The least direct gap is taken within one spin.", "HSE06's band edges were sought on its k-mesh, at points where the ground state's bands lie at or near their edges, and where its own levels pointed to a narrower gap. So a place that symmetry doesn't fix is usually taken from those bands, and is only rough.", "Excitations within a partly filled d shell can absorb light far below this gap.", "Coordinates of k are in the reciprocal axes of the conventional cell.", "The remaining notes are on the crystal's structure and ground state.", "r²SCAN+rVV10 can choose the wrong magnetic order, or give one to a crystal that really has none."], "caution": "The crystal's structure or ground state is in some doubt; see the notes after the results.", "values": {"band_gap_eV": 3.52, "gap_type": "indirect", "valence_top_at": "zone-boundary point k = (0.5, 0, 0)", "conduction_bottom_at": "zone-boundary point k = (0, 0.5, 0.5)", "least_direct_gap_eV": 3.56, "least_direct_gap_at": "near k = (0.49, 0.2, 0.22)", "sizes_of_the_largest_moments_within_atomic_spheres_μB": {"Cu": 0.68}}, "structure": {"cell": {"a": 7.637, "b": 8.604, "c": 8.83, "alpha": 65.05, "beta": 87.06, "gamma": 67.25}, "sites": [["N", "2i", 0.0576, 0.1393, 0.1049], ["N", "2i", 0.1872, 0.7584, 0.1772], ["N", "2i", 0.439, 0.7805, 0.4979], ["H", "2i", -0.0031, 0.7291, 0.3511], ["H", "2i", 0.0538, 0.6127, 0.7058], ["H", "2i", 0.1409, 0.1811, 0.4243], ["H", "2i", 0.1604, 0.4662, 0.0946], ["H", "2i", 0.2134, 0.4115, 0.5558], ["H", "2i", 0.3468, 0.2467, 0.2117], ["H", "2i", 0.3206, 0.1075, 0.8221], ["H", "2i", 0.2796, 0.9931, 0.7395], ["H", "2i", 0.3124, 0.8395, 0.5349], ["H", "2i", 0.405, 0.7643, 0.0271], ["H", "2i", 0.3644, 0.5505, 0.7859], ["H", "2i", 0.4882, 0.8598, 0.3982], ["Cu", "1a", 0, 0, 0], ["C", "2i", 0.0089, 0.8487, 0.7531], ["C", "2i", 0.0667, 0.265, 0.2955], ["C", "2i", 0.1388, 0.6602, 0.3247], ["C", "2i", 0.1675, 0.2401, 0.0434], ["C", "2i", 0.1947, 0.3164, 0.1621], ["C", "2i", 0.2589, 0.4834, 0.4379], ["C", "2i", 0.3657, 0.6803, 0.1436], ["C", "2i", 0.4425, 0.3958, 0.3999], ["C", "2i", 0.4947, 0.5041, 0.2489], ["O", "2i", 0.1202, 0.9182, 0.677], ["O", "2i", 0.2345, 0.2647, 0.9097], ["O", "2i", 0.379, 0.026, 0.7663]], "relaxed_in": "r²SCAN+rVV10", "starting_structure": "a measured one from the Crystallography Open Database"}, "ground_state": {"method": "r²SCAN+rVV10", "program": "dft", "energy_above_hull_meV_per_atom": 147, "band_gap_eV": 1.69, "magnetic_order": "ferromagnetic", "kind_of_order_is_decided_in_this_method": false}, "notes_on_the_results": {"notes": ["Both edges belong to the minority spin.", "The remaining notes are on the crystal's structure and ground state.", "Its volume ends 9% smaller than in the measured structure from which it began. The calculation leaves out thermal and zero-point expansion.", "The magnetic order is undecided, since the lowest states are too close to rank with confidence. The spins lie 7.6 Å or more apart and hardly couple, so they would be paramagnetic at all but the lowest temperatures."]}, "run_times": {"this_property": ["HSE06 single point with band energies (55 atoms, 18 k-points, bands at 7 k-points, spin-polarised): 75 s on 16 vCPUs (Intel Xeon)."]}}